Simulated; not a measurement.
{"formula": "BaLa2O4", "space_group": "Pnma", "property": "core-level shift in X-ray photoemission", "of": {"line": "O 1s", "reference": "IrO₂, in space group 136"}, "method": {"name": "r²SCAN without spin–orbit coupling, with a core electron taken out of one atom in a supercell of 84 atoms, and the valence electrons relaxed (ΔSCF). Our own script subtracts the reference crystal's result", "program": "VASP 6.6.1, with our DFT code and pydefect 0.10.1 for a charged supercell's images", "known_error": "In our tests on 16 lines of oxides with a gap, 11 shifts were 0.4 to 1.5 eV above the measured ones, by 1.1 on average, and the others, which were Ti's and those of the narrow-gap Bi₂O₂Se, were up to 0.8 below them."}, "notes": ["The hole leaves the supercell charged. The screening part includes a correction of +0.42 eV for its periodic images, with the electrons' permittivity of 4.1 to 4.3 that our DFT code gives in r²SCAN.", "Counted from the valence band's top, as the known error's measurements of such crystals are too, a shift tells as much of that top as of the atom's charge. Counted from the Fermi level, as most spectra are, the line would lie higher by up to that top's real distance from the conduction band. The top is r²SCAN's, whose error differs between kinds of state, so a small shift between two crystals with unlike tops may be the functional's.", "The sites of O are numbered as the structure lists them, and a value without a site is the mean over its atoms.", "A positive shift is a higher binding energy than the reference's. The initial-state part is from the level's depth in the ground state, and the screening part is positive where the hole is screened less well than in the reference. Satellites, vibrations and surfaces are left out.", "The level's depth is from the crystal's own cell, and the screening part from two runs of the supercell with the same settings, with the hole and without. There the hole's atom is a species of its own, and the others may have softer PAW files.", "The reference was calculated at its measured structure.", "The remaining notes are on the crystal's structure and ground state.", "The gap in r²SCAN is typically 20 to 30% too narrow, by our tests."], "caution": "The crystal's structure or ground state is in some doubt; see the notes after the results.", "values": {"binding_energy_from_the_valence_band_top_eV": 527.22, "binding_energy_shift_eV": -2.78, "initial_state_part_eV": -3.99, "screening_part_eV": 1.21, "binding_energy_from_the_valence_band_top_by_site_eV": {"O1": 527.17, "O2": 527.31, "O3": 527.15, "O4": 527.25}, "binding_energy_shift_by_site_eV": {"O1": -2.83, "O2": -2.69, "O3": -2.85, "O4": -2.75}, "initial_state_part_by_site_eV": {"O1": -4.02, "O2": -3.88, "O3": -4.02, "O4": -4.03}, "screening_part_by_site_eV": {"O1": 1.19, "O2": 1.19, "O3": 1.17, "O4": 1.28}, "counted_from": "the valence band's top", "reference_counted_from": "the Fermi level"}, "structure": {"cell": {"a": 10.715, "b": 3.703, "c": 12.652}, "sites": [["Ba", "4c", 0.2508, 0.25, 0.1456], ["La", "4c", 0.0733, 0.25, 0.8851], ["La", "4c", 0.0844, 0.25, 0.3886], ["O", "4c", 0.0684, 0.25, 0.5778], ["O", "4c", 0.2852, 0.25, 0.8219], ["O", "4c", 0.3726, 0.25, 0.5164], ["O", "4c", 0.4915, 0.25, 0.2837]], "relaxed_in": "r²SCAN", "starting_structure": "a calculated one from the Materials Project"}, "ground_state": {"method": "r²SCAN", "program": "our DFT code", "energy_above_hull_meV_per_atom": 0, "magnetic_order": "none"}, "notes_on_the_results": {"notes": ["The remaining notes are on the crystal's structure and ground state.", "Learned potentials relaxed some other structures of this formula and put them higher, and DFT didn't calculate them, so one may still be lower."]}, "run_times": {"this_property": ["Our DFT code, r²SCAN DFPT permittivity and Born charges with their ground state (28 atoms, 20 k-points, further k-points of its own for the field's response): 27 s on 16 vCPUs (AMD EPYC).", "pydefect, image-charge correction: 2 s on 4 vCPUs (Intel Xeon).", "Its runs, timed or not, include those on its reference."]}}